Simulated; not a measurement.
{"formula": "KNaNbBr6", "space_group": "P-31c", "property": "Bader charges", "method": {"name": "r²SCAN+rVV10, with Bader's analysis of the density", "program": "our DFT code", "known_error": "In our tests on over 100 crystals, our DFT code's and VASP's mean charges of an element differed by 0.01 e in the median, and by about 0.3 e at most, in perchlorates, where our DFT code's match a calculation with all the electrons."}, "notes": ["A Bader charge is not an oxidation state: in a salt it's usually smaller, and in an alloy it also counts how the atoms share the space.", "Our own script averages the atoms' charges, and gives any maximum of the density on a bond between two like atoms of a non-metal or metalloid to those atoms.", "The remaining notes are on the crystal's structure and ground state.", "Without a U, the gap in r²SCAN+rVV10 of a compound with moments on an open d shell can be several times too narrow.", "r²SCAN+rVV10 can choose the wrong magnetic order, or give one to a crystal that really has none."], "caution": "The crystal's structure or ground state is in some doubt; see the notes after the results.", "structure": {"cell": {"a": 7.221, "c": 13.185}, "sites": [["K", "2b", 0, 0, 0], ["Na", "2c", "1/3", "2/3", 0.25], ["Nb", "2d", "2/3", "1/3", 0.25], ["Br", "12i", 0.0347, 0.3856, 0.6353]], "relaxed_in": "r²SCAN+rVV10", "starting_structure": "a calculated one from the Alexandria database"}, "values": {"mean_charges_e": {"K": 0.85, "Na": 0.87, "Nb": 2.0, "Br": -0.62}, "mean_basin_volumes_Å3": {"K": 21.9, "Na": 9.5, "Nb": 13.4, "Br": 41.2}}, "ground_state": {"method": "r²SCAN+rVV10", "program": "our DFT code", "energy_above_hull_meV_per_atom": 52, "magnetic_order": "ferromagnetic", "kind_of_order_is_decided_in_this_method": false}, "notes_on_the_results": {"notes": ["The remaining notes are on the crystal's structure and ground state.", "The magnetic order is undecided, since the lowest states are too close to rank with confidence.", "A distortion to a lower symmetry strains the crystal by up to 0.4% and shifts atoms by up to 0.03 Å, which is averaged out in the structure that is given."]}, "run_times": {"this_property": ["Our DFT code, r²SCAN+rVV10 single point with Bader charges (18 atoms, 60 k-points, spin-polarised): 66 s on 16 vCPUs (Intel Xeon)."]}}